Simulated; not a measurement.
{"formula": "Nd10OSe14", "space_group": "I4_1/acd", "property": "the band gap in the modified Becke–Johnson potential, a semilocal stand-in for a hybrid", "method": {"name": "the mBJ potential, starting from the crystal as relaxed in r²SCAN+rVV10", "program": "VASP 6.6.1", "run_in": "mBJ", "in_general": "Tran and Blaha's potential (2009) is made for gaps. It is self-consistent on the ground state's structure and magnetic order, without spin–orbit coupling. In our tests against measured gaps, it erred by 0.2 eV without bias for 29 common s–p semiconductors, where r²SCAN was 0.55 too low. mBJ averaged 0.7 too low for wide-gap insulators, 0.4 for empty d shells and 1.3 for copper(I). Open d shells can be far off. VASP gives the potential and its levels, and our own scripts find the band edges.", "caveats": ["The authors of mBJ fitted its two parameters to the measured band gaps of 23 solids, and this crystal may have been among them.", "Our PAW files hold the 4f electrons of Nd in the core, as those of a trivalent ion, so its 4f moments and levels are left out unless a method treats that shell by name."]}, "values": {"band_gap_in_mBJ_in_eV": 1.93, "excess_of_the_least_direct_gap_over_the_band_gap_in_mBJ_in_eV": 0.03}, "structure": {"origin_choice": 2, "cell": {"a": 15.652, "c": 20.69}, "sites": [["Nd", "16f", 0.1336, 0.3836, 0.125], ["Nd", "32g", 0.0048, 0.1209, 0.8097], ["Nd", "32g", 0.1298, 0.0271, 0.0474], ["O", "8a", 0, 0.25, 0.375], ["Se", "16e", 0.3541, 0, 0.25], ["Se", "32g", 0.0225, 0.1185, 0.5024], ["Se", "32g", 0.0386, 0.0705, 0.1717], ["Se", "32g", 0.1566, 0.0713, 0.9071]], "relaxed_in": "r²SCAN+rVV10", "starting_structure": "a measured one from the Crystallography Open Database"}, "notes_on_the_results": {"notes": ["Band gap in mBJ, by VASP, on the structure that r²SCAN+rVV10 gave: 1.93 eV, indirect, from Γ to a point near k = (0, 0, 0.33). At their nearest, the two edges' k-points lie 0.10 Å⁻¹ apart. The least direct gap is 1.96 eV, at Γ. Here k is in the reciprocal axes of the conventional cell.", "The potential's strength c, which follows from the cell's mean of |∇ρ|/ρ, is 1.23. Becke and Johnson's own potential has c = 1.", "Band gap in r²SCAN+rVV10 itself, by our DFT code in the ground state: 1.72 eV, indirect, from Γ to a point near k = (0, 0, 0.33)."]}, "run_times": {"this_calculation": ["VASP, mBJ ground state and band-edge search (100 atoms, 4 k-points): 5.9 h on 60 vCPUs (AMD EPYC)."]}}